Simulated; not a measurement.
{"formula": "Y4MgMn3O12", "space_group": "P-1", "property": "Bader charges", "method": {"name": "r²SCAN+U (U = 1.7 eV on Mn), with Bader's analysis of the density", "program": "our DFT code", "known_error": "In our tests on over 100 crystals, our DFT code's and VASP's mean charges of an element differed by 0.01 e in the median, and by about 0.3 e at most, in perchlorates, where our DFT code's match a calculation with all the electrons."}, "notes": ["Sites are numbered by element in the order of the structure's list, and are given only where an element's atoms differ by 0.05 e or more.", "A Bader charge is not an oxidation state: in a salt it's usually smaller, and in an alloy it also counts how the atoms share the space.", "Our own script averages the atoms' charges, and gives any maximum of the density on a bond between two like atoms of a non-metal or metalloid to those atoms.", "The remaining notes are on the crystal's structure and ground state.", "In our tests on oxides, the gap in r²SCAN with a U missed measured ones by 0.5 eV on average, and was about as often too wide as too narrow.", "r²SCAN+U can choose the wrong magnetic order, or give one to a crystal that really has none."], "structure": {"cell": {"a": 5.25, "b": 5.606, "c": 7.553, "alpha": 89.69, "beta": 89.55, "gamma": 89.34}, "sites": [["Y", "2i", 0.0211, 0.5743, 0.7534], ["Y", "2i", 0.4849, 0.0699, 0.7498], ["Mg", "1a", 0, 0, 0], ["Mn", "1b", 0, 0, 0.5], ["Mn", "1e", 0.5, 0.5, 0], ["Mn", "1h", 0.5, 0.5, 0.5], ["O", "2i", 0.1041, 0.0348, 0.2568], ["O", "2i", 0.2071, 0.3199, 0.5574], ["O", "2i", 0.2068, 0.3135, 0.9474], ["O", "2i", 0.3039, 0.8123, 0.5528], ["O", "2i", 0.3176, 0.7907, 0.9418], ["O", "2i", 0.3871, 0.5386, 0.2404]], "relaxed_in": "r²SCAN+U (U = 1.7 eV on Mn)", "starting_structure": "a guess, made by putting other elements into another crystal's structure, and relaxing or resizing it with learned potentials"}, "values": {"mean_charges_e": {"Y": 2.24, "Mg": 1.75, "Mn": 1.87, "O": -1.36}, "charges_of_unlike_sites_e": {"Mn1": 1.82, "Mn2": 1.98, "Mn3": 1.81, "O1": -1.41, "O2": -1.34, "O3": -1.37, "O4": -1.34, "O5": -1.38, "O6": -1.3}, "mean_basin_volumes_Å3": {"Y": 12.0, "Mg": 4.4, "Mn": 7.2, "O": 12.3}}, "ground_state": {"method": "r²SCAN+U", "program": "our DFT code", "energy_above_hull_meV_per_atom": 8, "magnetic_order": "ferromagnetic"}, "notes_on_the_results": {"notes": ["The remaining notes are on the crystal's structure and ground state.", "The gap depends on the magnetic order: on the k-points of the final runs in r²SCAN+U, an order with opposed spins at +9.7 meV per Mn has a gap about 0.3 eV wider than the given order's."]}, "run_times": {"this_property": ["Our DFT code, r²SCAN+U single point with Bader charges (20 atoms, 192 k-points, spin-polarised): 58 s on 16 vCPUs (AMD EPYC)."]}}